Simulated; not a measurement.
{"formula": "DyTiO3Cl", "space_group": "C2/m", "property": "Seebeck coefficient against doping and temperature", "of": {"carriers": "holes"}, "method": {"name": "Boltzmann equation at a constant relaxation time, on HSE06's bands without spin–orbit coupling, as our own script fitted them to its levels and r²SCAN's", "program": "Our DFT code and BoltzTraP2 26.3.1", "known_error": "In our only tests with gaps over 1 eV in r²SCAN, on three oxides and TiCoSb, whose gaps reach 2.2 eV, it fell short of all 14 measured coefficients, typically by a third. Those tests were with spin–orbit coupling."}, "notes": ["BoltzTraP2 interpolated the bands from 255 k-points that symmetry leaves distinct, and misses further points near the edges by about 2 meV.", "Each mass is that of one parabolic band with as many holes and the same conductivity or Seebeck coefficient.", "The values without an axis are for grains of all orientations side by side. In so low a symmetry the axes are the conductivity's principal ones, which are found anew at each doping and temperature.", "While one sign of carrier conducts, the coefficient depends on how the relaxation time changes with energy, and not on its length. The second set of values has scattering in proportion to the density of states, which in doped crystals missed measurements by more, nearly always falling short, and sometimes had the wrong sign.", "Doping only moves the Fermi level in the static crystal's bands, which is crude at 10²¹ per cm³. Phonon drag and polarons are left out, and whether the crystal can be so doped or so heated isn't calculated.", "The remaining notes are on the crystal's structure and ground state.", "Dy is calculated as trivalent, with its 4f electrons held in the core, so their moment and levels are left out. Its PAW file is pslibrary's, regenerated with an added f projector that was set by agreement with VASP.", "The gap in r²SCAN is usually too narrow, but the 4f levels that are left out, above all Pr's and Tb's, can really lie inside a wide gap, and make the real one narrower still."], "caution": "Some of these results are doubtful; see the notes after them.", "values": {"net_doping_per_cm3": [1e+18, 1e+19, 1e+20, 1e+21], "seebeck_coefficient_microvolt_per_K": {"300 K": [707, 508, 312, 124], "600 K": [772, 574, 375, 179], "900 K": [813, 615, 417, 221]}, "seebeck_coefficient_with_scattering_by_density_of_states_microvolt_per_K": {"300 K": [636, 438, 249, 92], "600 K": [727, 529, 332, 141], "900 K": [772, 574, 375, 180]}, "seebeck_coefficient_by_axis_microvolt_per_K": {"best conducting": {"300 K": [707, 508, 311, 116], "600 K": [759, 561, 362, 163], "900 K": [794, 595, 397, 199]}, "second": {"300 K": [712, 514, 320, 140], "600 K": [796, 598, 400, 207], "900 K": [847, 649, 451, 256]}, "third": {"300 K": [700, 502, 308, 134], "600 K": [784, 585, 388, 193], "900 K": [824, 625, 427, 230]}}, "conductivity_over_relaxation_time_1e18_per_ohm_m_s": {"300 K": [0.013, 0.13, 1.3, 12], "600 K": [0.01, 0.1, 1.0, 9.1], "900 K": [0.0076, 0.076, 0.76, 7.0]}, "conductivity_over_relaxation_time_by_axis_1e18_per_ohm_m_s": {"best conducting": {"300 K": [0.025, 0.25, 2.5, 23], "600 K": [0.018, 0.18, 1.8, 16], "900 K": [0.013, 0.13, 1.2, 11]}, "second": {"300 K": [0.0081, 0.081, 0.8, 7.6], "600 K": [0.0069, 0.069, 0.69, 6.6], "900 K": [0.006, 0.06, 0.6, 5.7]}, "third": {"300 K": [0.0071, 0.07, 0.69, 6.2], "600 K": [0.0055, 0.055, 0.55, 5.1], "900 K": [0.0044, 0.044, 0.44, 4.1]}}, "fermi_level_below_the_valence_band_top_eV": {"300 K": [-0.14, -0.08, -0.02, 0.06], "600 K": [-0.35, -0.23, -0.11, 0.02], "900 K": [-0.58, -0.4, -0.22, -0.03]}, "conductivity_mass_in_electron_masses": {"300 K": [2.1, 2.1, 2.1, 2.3], "600 K": [2.8, 2.8, 2.8, 3.1], "900 K": [3.7, 3.7, 3.7, 4.0]}, "seebeck_mass_in_electron_masses": {"300 K": [5.2, 5.2, 5.2, 4.7], "600 K": [4.3, 4.3, 4.3, 4.0], "900 K": [4.0, 4.0, 4.0, 3.8]}, "highest_power_factor_over_relaxation_time_1e10_W_per_m_K2_s": {"300 K": 21, "600 K": 29, "900 K": 34}, "doping_at_that_power_factor_per_cm3": {"300 K": 6e+20, "600 K": 9e+20, "900 K": 1e+21}, "seebeck_coefficient_at_that_power_factor_microvolt_per_K": {"300 K": 170, "600 K": 186, "900 K": 221}, "gap_of_these_bands_eV": 4.92}, "structure": {"cell": {"a": 9.758, "b": 3.886, "c": 9.818, "beta": 106.74}, "sites": [["Dy", "4i", 0.222, 0, 0.2043], ["Ti", "4i", 0.3811, 0, 0.57], ["O", "4i", 0.1684, 0, 0.4351], ["O", "4i", 0.3502, 0, 0.7483], ["O", "4i", 0.4222, 0, 0.3757], ["Cl", "4i", 0.113, 0, 0.9041]], "relaxed_in": "r²SCAN", "starting_structure": "a calculated one from the Materials Project"}, "ground_state": {"method": "r²SCAN", "program": "our DFT code", "energy_above_hull_meV_per_atom": 0, "magnetic_order_without_4f_moments": "none"}, "notes_on_the_results": {"notes": ["The bands are r²SCAN's, corrected by a fit to HSE06's own levels at 81 k-points. Near the edges the fit misses a point that is left out of it by about 8 meV, on average.", "The bands have a gap of 4.92 eV, against a gap of 3.73 eV in r²SCAN. The 4f electrons of Dy are held in the core. That leaves out their moments, which would scatter the carriers, and their levels, which may lie in the gap and trap them.", "Within 0.3 eV of their top, the valence bands have maxima at a point near k = (0.5, 0, −0.57) (2 valleys), at Γ (one valley, 0.17 eV lower), at a point near k = (0.22, 0.31, 0.33) (2 valleys, 0.23 eV lower) and at a point near k = (0.22, 0, −0.05) (2 valleys, 0.27 eV lower). Here k is in the reciprocal axes of the conventional cell. Valleys with a barrier of under 15 meV between them count as one.", "These bands leave out spin–orbit coupling, which our DFT code can't give with the PAW files that we made to hold 4f in the core. It would change the coefficient wherever it splits or moves a band's edge. In VASP's r²SCAN, the bands have a gap of 3.71 eV with it, and a gap of 3.72 eV without.", "The highest power factor is sought among the dopings of 10¹⁷ to 10²¹ per cm³ that give the coefficient the carriers' own sign, and leave the Fermi level within 0.5 eV of the gap. At 900 K it is still rising at one of those limits."]}, "run_times": {"this_property": ["Our DFT code, r²SCAN single point with band energies, 4 runs (12 atoms, 48 k-points): from 5 s (bands at 13 k-points) to 13 s (bands at 37 k-points) on 4 vCPUs, summing to 36 s.", "Our DFT code, r²SCAN single point with band energies (12 atoms, 48 k-points, bands at 222 k-points): 11 s on 16 vCPUs (Intel Xeon).", "Gaussian-process model of a hybrid's correction to the bands, 4 runs: 2 to 4 s each on 4 vCPUs (Intel Xeon), summing to 13 s.", "Our DFT code, HSE06 single point with band energies, 3 runs (12 atoms, 36 k-points, light settings): from 2.7 min (bands at 20 k-points) to 7.5 min (bands at 28 k-points) on 16 vCPUs (Intel Xeon), summing to 13 min.", "BoltzTraP2, band interpolation and Boltzmann transport (12 atoms, 16 bands, 255 irreducible k-points): 8 s on 4 vCPUs (Intel Xeon).", "BoltzTraP2, band interpolation and search for valleys (12 atoms, 16 bands, 255 irreducible k-points): 4 s on 4 vCPUs (Intel Xeon).", "Together these used 3.6 vCPU-hours."]}}